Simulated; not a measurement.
{"formula": "Y4N2S3", "space_group": "C2/m", "property": "orbital make-up of the electronic states", "method": {"name": "r²SCAN, with Löwdin's projections of the states", "program": "our DFT code", "known_error": "In our tests on 61 crystals, our DFT code and VASP agreed within 0.05 eV on a centre and 1 point on a share nine times in ten, but another choice of orbitals often changes a share by 10 to 60% of itself, and typically moves a centre by 0.1 eV, or by 0.3 for an early metal's d and 0.7 for a metal's p."}, "notes": ["Our DFT code projects the states on free atoms' orbitals, made orthogonal by Löwdin's method, and our own script averages over energy, so counts and shares are approximate.", "A shell's centre is the mean energy of the middle 80% of its filled states, over all its element's atoms, and its marks are the means around their 10% and 90% points. Its count includes its share of the bonds, so a formally empty shell has one too.", "What a shell has below the lowest energy that is counted, as in the 2s bands of N, O and F, is left out, so its count can be short.", "Energies are from the valence-band top, and states are counted down to −12 eV. A shell may have gaps between its marks, so its centre is a mean and needn't be a level. Weight in a distant band can pull a mark far out, and the centre too.", "The shares of the highest filled and the lowest empty state are means over any states that are degenerate with them. Those within 0.3 eV can differ, since a flatter band nearby can outweigh that state.", "The rest of the states lies in shells that aren't named, such as most elements' outer s, or in no orbital, as between the atoms. Most metals' empty p shells aren't projected on, so their neighbours' counts and shares take in part of that weight.", "The d shell of Y is wide enough to take in part of the neighbours' states, so its weight in the filled states can be too high.", "The remaining notes are on the crystal's structure and ground state.", "The gap in r²SCAN is typically 20 to 30% too narrow, by our tests."], "caution": "The crystal's structure or ground state is in some doubt; see the notes after the results.", "values": {"filled_shells": {"Y 4d": {"electrons_per_atom": 1.6, "centre_eV": -2.27, "lower_mark_eV": -7.4, "upper_mark_eV": -0.9}, "N 2p": {"electrons_per_atom": 4.1, "centre_eV": -1.2, "lower_mark_eV": -2.3, "upper_mark_eV": -0.6}, "S 3p": {"electrons_per_atom": 4.8, "centre_eV": -2.57, "lower_mark_eV": -3.8, "upper_mark_eV": -1.2}}, "shares_within_0.3_eV_of_the_valence_band_top_percent": {"N 2p": 61, "S 3p": 26, "Y 4d": 10, "the rest": 4}, "shares_within_0.3_eV_of_the_conduction_band_bottom_percent": {"Y 4d": 79, "S 3p": 10, "N 2p": 4, "the rest": 6}, "shares_of_the_highest_filled_state_percent": {"N 2p": 62, "S 3p": 28, "Y 4d": 7, "the rest": 3}, "shares_of_the_lowest_empty_state_percent": {"Y 4d": 77, "S 3p": 11, "N 2p": 6, "the rest": 6}}, "structure": {"cell": {"a": 12.925, "b": 3.832, "c": 9.854, "beta": 128.43}, "sites": [["Y", "4i", 0.2401, 0, 0.3518], ["Y", "4i", 0.437, 0, 0.1461], ["N", "4i", 0.3566, 0, 0.6388], ["S", "2a", 0, 0, 0], ["S", "4i", 0.1734, 0, 0.7833]], "relaxed_in": "r²SCAN", "starting_structure": "a calculated one from the Materials Project"}, "ground_state": {"method": "r²SCAN", "program": "our DFT code", "energy_above_hull_meV_per_atom": 0, "magnetic_order": "none"}, "notes_on_the_results": {"notes": ["The remaining notes are on the crystal's structure and ground state.", "Learned potentials relaxed some other structures of this formula and put them higher, and DFT didn't calculate them, so one may still be lower."]}, "run_times": {"this_property": ["Our DFT code, r²SCAN single point with density of states (9 atoms, 7×7×7 k-mesh, 16×16×16 k-mesh for the density of states): 50 s on 16 vCPUs (AMD EPYC)."]}}